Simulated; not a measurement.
{"formula": "Rb2CrBr4Cl2", "space_group": "Cmme", "property": "refractive index and optical absorption", "method": {"name": "r²SCAN+U+rVV10 by independent particles, moved to HSE06's gap, without excitons, local fields, phonons or spin–orbit coupling", "program": "dft", "known_error": "We have no test on magnets, and in our tests on 54 other crystals with direct gaps over 1.2 eV, it missed the refractive index measured below the gap by 3% on average."}, "notes": ["HSE06 can hold up moments and open a false gap in a compound that is really a metal, as many with one d electron or a mixed valence are.", "The onsets share the error of HSE06's gap. In our tests on 44 magnetic insulators of 3d metals, HSE06 missed the measured gap, mostly an edge of absorption, by 0.7 eV on average, and was usually too wide.", "The remaining notes are on the crystal's structure and ground state.", "In our tests on five chlorides and bromides, the gap in r²SCAN with a U was up to 1.5 eV too narrow.", "r²SCAN+U+rVV10 can choose the wrong magnetic order, or give one to a crystal that really has none."], "caution": "Some of these results are doubtful; see the notes after them.", "values": {"refractive_index_at_long_wavelengths": 5.16, "electronic_permittivity": 26.7, "refractive_index_at_589_nm": 1.76, "refractive_index_at_589_nm_by_polarisation": {"along a": 1.63, "along b": 1.94, "along c": 1.71}, "birefringence_at_long_wavelengths": 5.407, "birefringence_at_589_nm": 0.306, "abbe_number": null, "onset_of_direct_absorption_at_1_per_μm_eV": 0.31, "onset_above_band_gap_eV": 0.03, "onset_of_direct_absorption_at_10_per_μm_eV": 0.32, "direct_absorption_at_589_nm_per_μm": 2.9, "efficiency_of_an_ideal_solar_cell_0.5_μm_thick_by_direct_absorption_percent": 4.4}, "structure": {"cell": {"a": 9.763, "b": 10.902, "c": 9.697}, "sites": [["Rb", "4a", 0.25, 0, 0], ["Rb", "4b", 0.25, 0, 0.5], ["Cr", "4g", 0, 0.25, 0.2359], ["Br", "4g", 0, 0.25, 0.4956], ["Br", "4g", 0, 0.25, 0.9813], ["Br", "8n", 0.2458, 0.25, 0.7503], ["Cl", "8m", 0, 0.0341, 0.2399]], "relaxed_in": "r²SCAN+U+rVV10 (U = 1 eV on Cr)", "starting_structure": "a calculated one from the Alexandria database"}, "ground_state": {"method": "r²SCAN+U+rVV10", "program": "dft", "energy_above_hull_meV_per_atom": 66, "magnetic_order": "antiferromagnetic"}, "notes_on_the_results": {"notes": ["Every transition is moved up by 0.16 eV, which makes the least direct gap 0.31 eV, as in HSE06. The band gap in HSE06 is 0.29 eV, and without phonons nothing is absorbed between the two.", "The transition across r²SCAN+U+rVV10's least direct gap is weak: its Kane energy 2|p|²/m is 0.31 eV, as a mean over polarisations (0.92 along a, 0.00 along b and 0.00 along c). No transition at that point up to 3.0 eV higher has a mean Kane energy of 1 eV. But absorption is strong just above that gap, so the transition across the least direct gap doesn't describe the edge.", "Some polarisation reaches 1 per μm at 0.31 eV, and at 3.17 eV all of them do, a spread of 2.86 eV. By axis, it is first reached at 0.31 eV along a, 3.17 eV along b and 0.35 eV along c. In between, the strongest absorption falls back to 0.95 per μm, at 1.98 eV.", "Up to 7 eV, the mean ε₂, smoothed by 0.1 eV, has peaks of 38 at 0.4 eV, 2.0 at 3.0 eV and 2.8 at 5.1 eV.", "Light of 589 nm lies above the direct gap, so the index there is the real part of a complex one, which we haven't tested and which can change fast with the wavelength. The mean index rises by 0.5245 from 656 to 486 nm, for an Abbe number of 1.5, which doesn't count, since the crystal absorbs at or near those wavelengths.", "Sunlight (AM1.5G) offers 69.0 mA/cm² above the band gap of 0.29 eV, of which a film 500 nm thick on a mirror, with no reflection at its front, absorbs 66.8. With only the radiative loss of a perfect absorber with that gap, a film's efficiency would be 4.4%. That is as uncertain as the absorption near the edge.", "The shift exceeds the gap that it corrects, so the strength of the absorption near the edge is uncertain. Where that absorption is strong, the index is uncertain too, even at long wavelengths. In a magnet one shift for all transitions is crude, and those within an ion's own shell, which colour many such crystals, are missing.", "The remaining notes are on the crystal's structure and ground state.", "The crystal's relaxation began in space group I4/mmm with 9 atoms in the primitive cell, and didn't keep that symmetry.", "The pattern of the opposed spins is in doubt, since the order that was lowest in rougher runs seems to lack a change of structure by which the ground state gained.", "Against the structure on which the magnetic orders were first compared, the lowest one's relaxation shifts atoms by up to 0.14 Å."]}, "run_times": {"this_property": ["HSE06 single point with band energies, 7 runs (36 atoms, 9 k-points, spin-polarised): from 1.9 min (bands at 9 k-points) to 3.9 min (bands at 15 k-points) on 32 vCPUs (Intel Xeon), summing to 22 min.", "PBEsol+U single point, 6 runs (36 atoms, 4 k-points, spin-polarised): 27 to 31 s each on 4 vCPUs (Intel Xeon), summing to 2.8 min.", "PBEsol+U search for the lowest filling of the orbitals (36 atoms, 4 k-points, spin-polarised, light settings): 41 s on 4 vCPUs (Intel Xeon).", "r²SCAN+U+rVV10 single point with independent-particle optics (36 atoms, 128 k-points, 350 bands, k·p interpolation between the k-points, spin-polarised): 6.4 min on 16 vCPUs (Intel Xeon).", "r²SCAN+U+rVV10 single point with independent-particle optics (36 atoms, 128 k-points, 1 k-point for the optics, 66 empty bands, spin-polarised): 4.2 min on 16 vCPUs (Intel Xeon).", "Together these used 15 vCPU-hours."]}}